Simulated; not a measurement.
{"formula": "Hf2Co2Ga", "space_group": "Immm", "property": "magnetic ordering temperature, exchange couplings and magnons", "method": {"name": "r²SCAN linear response, with a classical Monte Carlo", "program": "The DFT code and UppASD 6.0.2"}, "notes": ["The spins are turned slightly, with all the electrons free to relax, and the energy is mapped on E = −Σ J e·e over pairs of unit vectors, so a positive J favours parallel spins.", "The Curie–Weiss temperature is much rougher than an ordering temperature, and can have the wrong sign where couplings compete.", "A coupling's neighbours are the number of such pairs that an atom of its first site has, on average.", "The values leave out spin–orbit coupling.", "The remaining notes are on the crystal's structure and ground state.", "r²SCAN puts the magnetic metals Cr, Fe and Co too low in energy beside many of their compounds, so one that has been made can seem unstable, most of all where that element is among its competing phases.", "r²SCAN can give a metal moments that are too large, or that the real one lacks, and can choose the wrong order."], "caution": "Some of these results are doubtful; see the notes after them.", "values": {"curie_temperature_K": 217, "mean_field_temperature_K": 469, "curie_weiss_temperature_K": 469, "model_keeps_the_order": true, "magnon_bandwidth_meV": 622, "spin_wave_stiffness_meV_Å2": 629, "exchange_stiffness_pJ_per_m": 5.0, "mean_spins_with_what_they_induce_μB": {"Co": 0.78}, "chief_couplings": [{"pair": "Co–Co", "distance_Å": 2.22, "neighbours": 1, "J_meV": 86.9}, {"pair": "Co–Co", "distance_Å": 2.88, "neighbours": 1, "J_meV": 5.5}, {"pair": "Co–Co", "distance_Å": 4.01, "neighbours": 2, "J_meV": 2.1}, {"pair": "Co–Co", "distance_Å": 4.94, "neighbours": 2, "J_meV": 2.4}, {"pair": "Co–Co", "distance_Å": 5.0, "neighbours": 8, "J_meV": 1.5}, {"pair": "Co–Co", "distance_Å": 5.09, "neighbours": 2, "J_meV": -2.1}]}, "structure": {"cell": {"a": 4.014, "b": 5.094, "c": 7.609}, "sites": [["Hf", "4i", 0, 0, 0.293], ["Co", "4g", 0, 0.2822, 0], ["Ga", "2b", 0, 0.5, 0.5]], "relaxed_in": "r²SCAN", "starting_structure": "a calculated one, made by putting other elements into a structure from the Materials Project or the Crystallography Open Database and relaxing it with the learned potential PET-OMat"}, "ground_state": {"method": "r²SCAN", "program": "dft", "energy_above_hull_meV_per_atom": 78, "magnetic_order": "ferromagnetic"}, "notes_on_the_results": {"notes": ["In this calculation it is a metal. The moment on Hf (0.14 μB) counts as induced, and not as a spin. Induced moments are by Hirshfeld's partitioning.", "All of one atom's couplings add up to: Co +121 meV. The model fades them out between 12 and 24 Å, and each sum is of the faded ones, though the chief couplings are given whole.", "In the model this order is stable against every small turn, so no spiral, canting or other order lies lower.", "Moments this small change their size as they turn, which the model leaves out, so the temperatures may be wrong by a factor of two or more.", "The magnons are from linear spin-wave theory without anisotropy. Their stiffness is the geometric mean of three principal values that run from 480 to 820 meV Å². The higher magnons would be broadened by the electrons' spin flips. The model holds these small moments at a fixed size, so its magnons may be far off.", "The response is on a k-mesh of 1,296 points, with a smearing of 0.1 eV.", "A metal's distant couplings converge slowly. In our test on 142 metals of up to 16 atoms, by the force theorem, a k-mesh 1.5 times as fine, with the couplings faded out by 36 Å, changed the mean-field temperature by a median 1%. It changed those stiffnesses and magnon speeds that we would give as values by a median 3%, and one in ten by over 14%, and it reversed the order's stability against small turns in 9 of the metals."]}, "run_times": {"this_property": ["r²SCAN single point (5 atoms, 240 k-points, spin-polarised, light settings): 10 s on 4 vCPUs (AMD EPYC).", "r²SCAN single point with exchange couplings (5 atoms, 1,296 k-points, spin-polarised): 6.8 min on 8 vCPUs (Intel Xeon).", "UppASD, classical Heisenberg Monte Carlo temperature scan with the model's ground state and spin waves (2 spins and 1,502 couplings per cell, supercells of some thousands of spins): 5.0 min on 4 vCPUs (Intel Xeon).", "Together these used 75 vCPU-minutes."]}}